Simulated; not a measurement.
{"material": "amorphous Al₇₇La₂₃ oxide", "family": "silicate glasses and oxynitrides", "design": {"base": "Al", "second": "La", "second_percent": 23, "third": null, "third_percent": 0, "fourth": null, "fourth_percent": 0, "nitrogen": 0}, "nominal_atomic_percent": {"Al": 30.8, "La": 9.2, "O": 60.0}, "method": "One cell of this glass, which learned potentials quenched from the melt and DFT then relaxed. One cell's values scatter about the glass's. Springs kept the hot anions from pairing. So fast a quench leaves more disorder than a real glass has, and the composition may really crystallise or unmix. VASP then calculated the cells in r²SCAN+rVV10 at one k-point, without spin. A learned potential proposes how the ions follow a strain or a field, and directions in which it slides are pinned. That can leave one cell's modulus a fifth too high. The moduli are Voigt's averages, an upper bound. Neighbours are counted within 1.32 times the cation's usual distance to its three nearest anions, and their means are over the cations. The mean bond length averages each kind of bond's median. The formation energy is from the elements' crystals and molecules, with no correction. The electrons' responses are plain r²SCAN's. The spectrum is of independent electrons on a finer mesh, with the empty bands raised by HSE06's shift. Tauc's line is fitted where α is 30,000 to 200,000 per cm, and no gap is given where it ends well below the cells' lowest transitions. The index is at 633 nm, from ε∞ in a finite field, with that spectrum's dispersion.", "check_against_measurements": {"summary": "Against measurements on dense films and bulk glasses of oxides and oxynitrides, this method's mean error, and its root-mean-square error in a change, were: density 1% low and 5% (45 cases); Young's modulus 18% low and 21% (29 cases); index 1% high and 3% (34 cases); dielectric constant κ 3% low and 37% (76 cases); Tauc gap 13% low and 23% (31 cases, and 1 with no value). Over amorphous materials of all sorts, they were 1% high and 2% for 50 bond lengths, and 1% high and 13% for 53 coordination numbers. No formation energy or thermal conductivity was compared.", "properties": {"density": {"bar": "met", "least_change_taken_as_resolved": "12%"}, "Young's modulus": {"bar": "missed, with an error in a change of 21% (23% among films), against a bar of 11% and 64% for predicting no change", "least_change_taken_as_resolved": "26%"}, "refractive index": {"bar": "missed, with an error in a change of 4.1% among films, against a bar of 3.5% and 19% for predicting no change", "least_change_taken_as_resolved": "7%"}, "dielectric constant κ": {"bar": "missed, with an error in a change of 37% (45% among films), against a bar of 15% and 90% for predicting no change", "least_change_taken_as_resolved": "57%"}, "Tauc gap": {"bar": "missed, with an error in a change of 23%, against a bar of 9% and 39% for predicting no change", "least_change_taken_as_resolved": "26%"}, "mean bond length": {"bar": "missed, with an error in a change of 2.7% among films, against a bar of 2% and 22% for predicting no change", "least_change_taken_as_resolved": "4%"}, "mean coordination number": {"bar": "missed, with an error in a change of 13% (15% among films), against a bar of 10% and 69% for predicting no change", "least_change_taken_as_resolved": "17%"}}}, "atoms_in_the_cell": {"Al": 31, "La": 9, "O": 60}, "density_g_per_cm3": 4.01, "mean_coordination": 4.825, "mean_bond_length_angstrom": 2.01, "formation_energy_ev_per_atom": -3.369, "failures": ["It gave no elastic constants. They came out unstable, which this method's noise can cause."], "structure_from_the_learned_potential": {"cubic_cell_side_angstrom": 10.81, "positions_angstrom": {"Al": [[7.218, 7.678, 5.037], [1.055, 4.743, 10.315], [3.393, 10.288, 8.76], [6.962, 3.739, 8.626], [2.401, 8.907, 3.091], [7.789, 0.747, 8.572], [8.924, 5.424, 10.48], [0.118, 6.851, 7.823], [7.69, 4.457, 2.384], [1.276, 6.409, 2.05], [6.078, 9.472, 10.007], [2.856, 4.891, 5.216], [5.556, 8.402, 7.645], [2.724, 7.948, 6.19], [2.704, 0.265, 5.233], [3.625, 10.493, 0.928], [9.56, 4.094, 7.618], [8.485, 1.383, 2.89], [10.718, 8.994, 1.213], [8.804, 1.79, 5.85], [0.361, 0.374, 3.586], [9.024, 8.754, 9.617], [7.046, 4.517, 5.542], [7.621, 9.154, 2.089], [10.047, 8.459, 3.909], [0.813, 2.5, 6.184], [4.584, 5.589, 7.605], [4.704, 4.73, 10.658], [6.73, 6.921, 10.808], [2.875, 2.132, 10.341], [5.185, 3.268, 3.627]], "La": [[4.843, 6.52, 3.109], [10.379, 5.489, 4.684], [5.775, 10.682, 4.061], [2.832, 7.247, 10.267], [10.142, 1.951, 0.122], [4.518, 2.32, 7.074], [0.17, 10.022, 6.96], [6.192, 1.971, 0.686], [2.154, 3.053, 2.408]], "O": [[8.951, 7.584, 4.928], [1.004, 6.01, 9.091], [1.954, 1.075, 3.853], [2.6, 9.293, 4.872], [6.231, 4.029, 10.168], [10.274, 4.496, 0.199], [3.987, 3.212, 0.396], [5.945, 4.366, 2.505], [2.205, 5.347, 0.711], [0.803, 4.852, 2.801], [0.519, 7.357, 3.495], [3.865, 9.774, 2.508], [10.788, 2.911, 7.663], [3.68, 4.212, 3.778], [5.123, 6.287, 0.639], [8.216, 1.53, 10.084], [4.188, 7.317, 7.246], [1.847, 1.114, 6.523], [2.55, 1.078, 0.89], [6.201, 4.783, 7.407], [8.867, 0.656, 7.209], [2.813, 7.377, 2.269], [10.408, 1.782, 5.11], [5.925, 7.726, 9.305], [2.499, 9.424, 7.524], [1.392, 3.935, 5.342], [6.826, 8.577, 0.665], [8.452, 7.071, 9.983], [2.994, 9.557, 10.346], [10.49, 9.961, 4.683], [3.394, 1.243, 8.948], [3.638, 4.453, 6.686], [8.575, 4.327, 9.059], [8.355, 3.475, 6.433], [7.833, 1.244, 4.502], [6.694, 8.427, 3.447], [5.039, 1.751, 2.82], [6.472, 8.73, 6.211], [8.257, 4.643, 4.034], [6.373, 6.133, 5.063], [9.924, 5.665, 7.046], [1.048, 7.513, 6.51], [9.3, 8.761, 2.323], [4.346, 0.627, 5.604], [9.979, 9.816, 10.677], [1.402, 3.022, 10.205], [7.466, 0.1, 2.17], [0.624, 7.48, 0.745], [5.889, 3.226, 5.192], [0.998, 9.806, 2.393], [7.811, 5.639, 1.049], [6.574, 2.028, 8.194], [8.165, 2.812, 1.874], [3.951, 5.335, 9.211], [10.176, 1.209, 2.415], [5.093, 9.913, 8.45], [5.252, 10.716, 0.196], [3.119, 6.601, 4.963], [7.641, 9.86, 9.166], [10.107, 8.354, 8.307]]}}, "structure_relaxed_by_dft": {"cubic_cell_side_angstrom": 10.805, "positions_angstrom": {"Al": [[7.232, 7.679, 5.036], [1.051, 4.737, 10.296], [3.382, 10.276, 8.774], [6.964, 3.731, 8.626], [2.342, 8.844, 3.127], [7.778, 0.74, 8.565], [8.917, 5.428, 10.481], [0.101, 6.837, 7.805], [7.691, 4.459, 2.393], [1.293, 6.408, 2.022], [6.064, 9.467, 10.018], [2.859, 4.897, 5.215], [5.557, 8.402, 7.646], [2.715, 7.938, 6.204], [2.703, 0.272, 5.214], [3.608, 10.471, 0.981], [9.554, 4.088, 7.62], [8.482, 1.385, 2.891], [10.729, 9.008, 1.182], [8.807, 1.781, 5.848], [0.373, 0.392, 3.563], [9.011, 8.749, 9.595], [7.053, 4.511, 5.552], [7.628, 9.148, 2.081], [10.062, 8.473, 3.879], [0.817, 2.503, 6.186], [4.593, 5.584, 7.597], [4.697, 4.731, 10.654], [6.724, 6.916, 10.801], [2.869, 2.121, 10.35], [5.184, 3.271, 3.634]], "La": [[4.848, 6.527, 3.099], [10.386, 5.514, 4.675], [5.763, 10.675, 4.036], [2.833, 7.249, 10.239], [10.117, 1.968, 0.117], [4.51, 2.312, 7.074], [0.179, 9.983, 6.928], [6.178, 1.972, 0.692], [2.16, 3.062, 2.405]], "O": [[8.969, 7.594, 4.899], [1.0, 5.999, 9.067], [1.959, 1.098, 3.848], [2.563, 9.294, 4.904], [6.223, 4.024, 10.163], [10.273, 4.511, 0.206], [3.98, 3.213, 0.394], [5.945, 4.369, 2.511], [2.205, 5.34, 0.696], [0.802, 4.876, 2.798], [0.594, 7.417, 3.486], [3.832, 9.747, 2.567], [10.8, 2.923, 7.671], [3.678, 4.21, 3.781], [5.121, 6.28, 0.638], [8.195, 1.527, 10.077], [4.189, 7.312, 7.241], [1.849, 1.104, 6.517], [2.558, 1.08, 0.914], [6.208, 4.785, 7.41], [8.885, 0.653, 7.22], [2.832, 7.361, 2.241], [10.407, 1.801, 5.105], [5.912, 7.721, 9.305], [2.481, 9.369, 7.57], [1.39, 3.946, 5.345], [6.818, 8.567, 0.669], [8.446, 7.072, 9.979], [2.987, 9.556, 10.37], [10.483, 9.98, 4.651], [3.373, 1.236, 8.952], [3.649, 4.447, 6.679], [8.574, 4.328, 9.063], [8.347, 3.455, 6.448], [7.832, 1.233, 4.503], [6.703, 8.422, 3.445], [5.025, 1.757, 2.818], [6.478, 8.728, 6.213], [8.273, 4.631, 4.042], [6.395, 6.131, 5.068], [9.897, 5.657, 7.028], [1.034, 7.481, 6.487], [9.312, 8.752, 2.292], [4.345, 0.623, 5.597], [9.985, 9.82, 10.636], [1.396, 3.013, 10.224], [7.478, 0.098, 2.164], [0.626, 7.481, 0.73], [5.889, 3.225, 5.197], [1.003, 9.818, 2.374], [7.807, 5.645, 1.059], [6.562, 2.021, 8.188], [8.15, 2.812, 1.879], [3.954, 5.327, 9.199], [10.174, 1.225, 2.403], [5.081, 9.91, 8.458], [5.239, 10.695, 0.233], [3.116, 6.61, 4.956], [7.625, 9.854, 9.17], [10.088, 8.341, 8.28]]}}, "run_times": ["melt and quench on the learned potential PET-MAD-S 1.6, 6 runs (100 atoms): 6,902 to 7,239 s each on 4 vCPUs (AMD EPYC).", "r²SCAN+rVV10 relaxation in VASP, 6 runs (100 atoms): 236 to 939 s each on 16 vCPUs (AMD EPYC, Intel Xeon).", "r²SCAN response to a field in VASP, 4 runs (100 atoms): 1,166 to 2,790 s each on 16 vCPUs (AMD EPYC, Intel Xeon).", "r²SCAN+rVV10 force constants in VASP, 4 runs (100 atoms): 742 to 1,146 s each on 16 vCPUs (AMD EPYC, Intel Xeon).", "r²SCAN+rVV10 elastic constants in VASP, 5 runs (100 atoms): 1,005 to 1,650 s each on 16 vCPUs (AMD EPYC, Intel Xeon).", "HSE06 levels in VASP, 4 runs (100 atoms): 124 to 344 s each on 16 vCPUs (AMD EPYC, Intel Xeon).", "r²SCAN optical spectrum in VASP, 4 runs (100 atoms): 496 to 924 s each on 16 vCPUs (AMD EPYC).", "r²SCAN+rVV10 elastic constants in VASP, with no result: 928 s on 16 vCPUs (Intel Xeon)."]}